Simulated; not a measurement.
{"reaction": "InH2(iPr) → InH2 + iPr", "what": "Loss of iPr from dihydrido(isopropyl)indium as a radical, in the gas", "ligands": {"iPr": "isopropyl"}, "about": "Each species is calculated as one uncharged molecule in vacuum, in its lowest form found, whatever its form in a real solid, liquid or vapour. Molecules are chosen to fill series, and some have never been made.", "series": ["Loss of iPr from MH2(iPr) as a radical, in the gas", "Loss of X from InH2X as a radical, in the gas", "Loss of iPr from In(iPr)Z2 as a radical, in the gas"], "method": {"program": "The DFT code, in Gaussian basis sets, with all electrons and scalar relativity (X2C).", "structures": "Shapes, conformers and spins were searched with the learned potential OrbMol-v2. The lowest few of each spin were then relaxed in PBE0-D3(BJ), which also gave the harmonic vibrations. That used x2c-TZVPPall on C and H, and the energies' basis on other atoms.", "energies": "Single points on those structures, each with a search for lower electronic states, in x2c-TZVPPall (quadruple zeta from K on) with added diffuse functions, and with no counterpoise correction. Open shells are unrestricted, and so is a singlet where that lowers it. Each species has the spin that is lowest in ωB97M-V, which is the main method. ωB97M(2) is a double hybrid.", "CCSD(T)": "On restricted Hartree–Fock orbitals, in x2c-TZVPPall, plus MP2's change on going to x2c-QZVPPall with added diffuse functions. Hf to Hg instead have cc-pwCVTZ-PP and cc-pwCVQZ-PP, with core potentials. The valence is correlated, with any shells just under it, and the rest is frozen. It isn't extrapolated to a complete basis.", "thermal_terms": "An ideal gas at 1 bar, of rigid rotors with PBE0-D3(BJ)'s unscaled harmonic vibrations. The entropy of modes under about 100 cm⁻¹ is damped by Grimme's formula. Only one conformer counts, so entropies and free energies of floppy molecules are rough. All the methods share these terms, and the spin–orbit shift.", "charges_and_bond_orders": "Intrinsic charges and spin populations come from the DFT code's own form of intrinsic atomic orbitals, and bond orders are Wiberg–Mayer indices in similar orbitals.", "spin_orbit_coupling": "Its shift is that of self-consistent two-component PBE0, in a triple-zeta basis with spin–orbit core potentials on heavy atoms. A light degenerate radical has its first-order lowering instead, and a free F, Cl or Br atom has its hydride's shift plus that lowering (an atom's from the DFT code's built-in PBE atom)."}, "check_against_measurements": "This reaction counts as unchecked, as the check had too few cases like it. On 36 measured main-group bond enthalpies (nearly all to H, halogens or alkyls, and none of them to Ga or In), ωB97M-V is off by a mean of 10 kJ/mol (3.1%), and passes the marks that were set beforehand.", "check_of_the_search": "Of 139 random reactions that were searched again, with 2.5 times the effort and other random starts, 0 of 263 species and 2 of 32 saddles came out over 4 kJ/mol lower. The largest fall in a barrier was 41 kJ/mol (13%). The reaction enthalpies moved by a mean of 0.1 kJ/mol (0.04%). That leaves out 1 whose repeat hadn't ended.", "products_less_reactants": {"enthalpy_at_298_K_kJ_per_mol": {"ωB97M-V": 228.0, "PBE0-D3(BJ)": 213.4, "r²SCAN-D4": 197.0, "ωB97M(2)": 233.3, "CCSD(T)": 232.6}, "agreement": "The 5 values agree on its sign. They span 36 kJ/mol, or 16% of ωB97M-V's.", "its_parts_kJ_per_mol": {"ωB97M-V electronic energy": 241.6, "spin–orbit shift": -0.1, "PBE0-D3(BJ) zero-point energy": -17.7, "heating to 298 K": 4.2}, "PBE0-D3(BJ)_entropy_at_298_K_J_per_mol_K": 164, "ωB97M-V_Gibbs_energy_at_1_bar_kJ_per_mol": {"298 K": 179, "500 K": 146, "700 K": 113}, "D3(BJ)_dispersion's_part_of_PBE0's_value_kJ_per_mol": 8.5}, "the_broken_bond_in_PBE0-D3(BJ)": {"ligand": "iPr", "distances_Å": {"In–C": 2.181}, "bond_order": 0.84, "relaxed_force_constant_N_per_m": 174, "ligand's_intrinsic_charge_e": -0.28, "ligand's_Bader_charge_e": -0.36, "electronic_energy_to_part_the_unrelaxed_fragments_kJ_per_mol": 263, "their_relaxation_afterwards_kJ_per_mol": {"the rest": -1, "the ligand": -36}}, "ceilings_on_the_rate": {"method": "A rough ceiling, as no path was searched: the equilibrium constant, times the rate at which the two products would rejoin if every collision of hard spheres 5 Å across did so, and at most kT/h. A barrier to rejoining, a change of spin or the need to line up makes the real rate lower, perhaps by powers of ten. It's the forward rate alone, in the high-pressure limit, so a small molecule at a reactor's pressure can be far slower, and a surface far faster. The rates aren't checked against measurements, and an error of 10 kJ/mol changes one 8-fold at 300 °C. The methods share their entropies, whose error can be tenfold too, and isn't in the spread.", "200 °C": {"log10_of_the_rate_per_s": {"ωB97M-V": -6.7, "PBE0-D3(BJ)": -5.1, "r²SCAN-D4": -3.3, "ωB97M(2)": -7.3, "CCSD(T)": -7.3}, "spread_across_methods_in_powers_of_ten": 4.0, "in_ωB97M-V": {"set_by": "the products' parting", "ΔH_kJ_per_mol": 227, "log10_of_the_prefactor_of_exp(−ΔH/RT)_per_s": 18.3}}, "300 °C": {"log10_of_the_rate_per_s": {"ωB97M-V": -2.4, "PBE0-D3(BJ)": -1.1, "r²SCAN-D4": 0.4, "ωB97M(2)": -2.9, "CCSD(T)": -2.8}, "spread_across_methods_in_powers_of_ten": 3.3, "in_ωB97M-V": {"set_by": "the products' parting", "ΔH_kJ_per_mol": 226, "log10_of_the_prefactor_of_exp(−ΔH/RT)_per_s": 18.2}}, "400 °C": {"log10_of_the_rate_per_s": {"ωB97M-V": 0.7, "PBE0-D3(BJ)": 1.8, "r²SCAN-D4": 3.1, "ωB97M(2)": 0.2, "CCSD(T)": 0.3}, "spread_across_methods_in_powers_of_ten": 2.8, "in_ωB97M-V": {"set_by": "the products' parting", "ΔH_kJ_per_mol": 225, "log10_of_the_prefactor_of_exp(−ΔH/RT)_per_s": 18.1}}}, "species": [{"species": "InH2(iPr)", "name": "dihydrido(isopropyl)indium", "formula": "C3H9In", "spin": "singlet", "starts_relaxed": {"by the learned potential": 24, "by DFT, until clearly higher": 2}, "in_PBE0-D3(BJ)": {"bonds_to_the_centre": [{"ligand": "H", "count": 2, "distances_Å": {"In–H": 1.736}, "bond_order": 0.92, "relaxed_force_constant_N_per_m": 179, "ligand's_intrinsic_charge_e": -0.19}, {"ligand": "iPr", "count": 1, "distances_Å": {"In–C": 2.181}, "bond_order": 0.84, "relaxed_force_constant_N_per_m": 174, "ligand's_intrinsic_charge_e": -0.28}], "angles_degrees": {"C–In–H": [120, 121], "H–In–H": [119]}, "centre's_charge_e": {"intrinsic": 0.65, "Bader": 1.12}, "dipole_moment_D": 0.84, "highest_filled_level_eV": -6.78, "orbital_gap_eV": 5.17, "zero_point_energy_kJ_per_mol": 272.1, "entropy_at_298_K_J_per_mol_K": 357, "strongest_harmonic_infrared_bands_[cm⁻¹,km/mol]": [[525, 106], [599, 215], [1771, 547], [3010, 133], [3074, 63]], "atoms_Å": "In 0.000 0.000 0.000; H -0.861 -1.437 0.458; H 0.835 0.911 1.218; C 1.102 1.670 -2.373; C 0.020 0.639 -2.085; C 0.105 -0.547 -3.038; H 1.050 2.016 -3.413; H 2.104 1.253 -2.230; H 1.023 2.548 -1.729; H -0.958 1.116 -2.223; H 1.055 -1.081 -2.936; H 0.041 -0.216 -4.082; H -0.695 -1.272 -2.873"}}, {"species": "InH2", "name": "indium dihydride", "formula": "H2In", "spin": "doublet", "⟨S²⟩_in_ωB97M-V": 0.753, "starts_relaxed": {"by the learned potential": 8, "by DFT, until clearly higher": 3}, "in_PBE0-D3(BJ)": {"bonds_to_the_centre": [{"ligand": "H", "count": 2, "distances_Å": {"In–H": 1.758}, "bond_order": 0.94, "relaxed_force_constant_N_per_m": 160, "ligand's_intrinsic_charge_e": -0.17}], "angles_degrees": {"H–In–H": [121]}, "centre's_charge_e": {"intrinsic": 0.35, "Bader": 0.72}, "centre's_intrinsic_spin_population": 0.8, "dipole_moment_D": 0.42, "highest_filled_level_eV": -5.42, "orbital_gap_eV": 2.86, "zero_point_energy_kJ_per_mol": 23.4, "entropy_at_298_K_J_per_mol_K": 234, "strongest_harmonic_infrared_bands_[cm⁻¹,km/mol]": [[605, 144], [1625, 130], [1686, 473]], "atoms_Å": "In 0.000 0.000 0.000; H 0.752 0.451 -1.524; H 0.871 -0.969 1.181"}}, {"species": "iPr", "name": "isopropyl radical", "formula": "C3H7", "smiles": "C[CH]C", "spin": "doublet", "⟨S²⟩_in_ωB97M-V": 0.754}], "run_times": ["search over shapes, conformers and spins, with the learned potential OrbMol-v2, 3 runs (3 to 13 atoms): 9 to 57 s each on 4 vCPUs (AMD EPYC, Intel Xeon).", "PBE0-D3(BJ) relaxations and vibrations, in the DFT code, 3 runs (3 to 13 atoms): 15 to 182 s each on 4 vCPUs (AMD EPYC, Intel Xeon).", "single points in four functionals, with PBE0's charges and bond orders, in the DFT code, 3 runs (3 to 13 atoms): 19 to 82 s each on 4 vCPUs (AMD EPYC).", "PBE0 single points without and with spin–orbit coupling, in the DFT code, 3 runs (3 to 13 atoms): 9 to 13 s each on 4 vCPUs (AMD EPYC).", "CCSD(T) in a triple-zeta basis, and MP2 in a quadruple-zeta one, in the DFT code (13 atoms): 46 s on 16 vCPUs (AMD EPYC).", "CCSD(T) in a triple-zeta basis, and MP2 in a quadruple-zeta one, in the DFT code (3 atoms): 17 s on 4 vCPUs (AMD EPYC).", "CCSD(T) in a triple-zeta basis, and MP2 in a quadruple-zeta one, in the DFT code (10 atoms): 24 s on 8 vCPUs (AMD EPYC).", "PBE0-D3(BJ) single points of the two unrelaxed fragments, in the DFT code (3 atoms): 6 s on 4 vCPUs (AMD EPYC)."]}